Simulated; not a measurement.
{"formula": "SrGa2O4", "space_group": "P2_1/c", "property": "relaxed structure and ground state", "method": {"name": "PBEsol", "program": "dft", "in_general": "The crystal is relaxed with density functional theory in a plane-wave PAW code, using PBEsol, a GGA functional, with spin. DFT starts from a learned potential's guess (PET-MAD or PET-OMat) where that lies near the starting structure, and from the starting structure too where the guess goes far. A few collinear magnetic orders are tried wherever a moment survives, and the relaxation keeps the starting symmetry unless such an order lowers it. All this is at 0 K, for perfectly ordered crystals, without zero-point energy, spin–orbit coupling, a Hubbard U or long-range dispersion forces."}, "values": {"volume_Å3_per_atom": 14.24, "density_g_per_cm3": 4.85, "formation_energy_eV_per_atom": -2.29, "band_gap_eV": 3.16, "least_direct_gap_eV": 3.16, "magnetic_order": "none"}, "structure": {"cell": {"a": 8.351, "b": 8.969, "c": 10.675, "beta": 94}, "sites": [["Sr", "4e", 0.0036, 0.212, 0.3688], ["Sr", "4e", 0.4635, 0.7366, 0.1511], ["Ga", "4e", 0.177, 0.0558, 0.1402], ["Ga", "4e", 0.2216, 0.5644, 0.3699], ["Ga", "4e", 0.294, 0.108, 0.6207], ["Ga", "4e", 0.3043, 0.5941, 0.8903], ["O", "4e", 0.0225, 0.0135, 0.8188], ["O", "4e", 0.1497, 0.2441, 0.075], ["O", "4e", 0.2163, 0.5662, 0.043], ["O", "4e", 0.2267, 0.7498, 0.2912], ["O", "4e", 0.2599, 0.5876, 0.5403], ["O", "4e", 0.2817, 0.0816, 0.2994], ["O", "4e", 0.3557, 0.0581, 0.786], ["O", "4e", 0.4899, 0.1625, 0.5649]], "relaxed_in": "PBEsol", "starting_structure": "a calculated one from the Materials Project", "before_relaxation": {"space_group": "P2_1/c", "cell": {"a": 8.396, "b": 9.012, "c": 10.71, "beta": 94}, "sites": [["Sr", "4e", 0.0044, 0.2119, 0.3685], ["Sr", "4e", 0.4641, 0.7375, 0.1508], ["Ga", "4e", 0.1777, 0.056, 0.1397], ["Ga", "4e", 0.2207, 0.5647, 0.3697], ["Ga", "4e", 0.2938, 0.1075, 0.6202], ["Ga", "4e", 0.3044, 0.5945, 0.8899], ["O", "4e", 0.0214, 0.0114, 0.8202], ["O", "4e", 0.1514, 0.244, 0.0754], ["O", "4e", 0.2165, 0.5652, 0.0418], ["O", "4e", 0.2265, 0.7496, 0.2922], ["O", "4e", 0.2607, 0.5858, 0.5396], ["O", "4e", 0.2828, 0.0796, 0.2981], ["O", "4e", 0.3519, 0.0588, 0.7857], ["O", "4e", 0.49, 0.1609, 0.5663]]}}, "notes_on_the_results": {"notes": ["Relaxed SrGa₂O₄: space group P2_1/c, 56 atoms in the primitive cell, 14.24 Å³ per atom, 4.85 g/cm³", "Neighbours: Sr1 has 7 O at 2.47 to 3.05 Å [2 more O at 3.46 to 3.52 Å]. Sr2 has 8 O (6 at 2.45 to 2.76 and 2 at 3.16 to 3.17 Å) [1 more O at 3.71 Å]. Ga1, Ga2, Ga3 and Ga4 have 4 O at 1.84 to 1.87 Å [GaO₄ tetrahedron, angles 100 to 124°]. O1, O5, O7 and O8 have 2 Ga at 1.84 to 1.86 Å (117 to 131° apart) and 2 Sr (1 at 2.45 to 2.55 and 1 at 2.84 to 3.17 Å). O2 has 2 Ga at 1.84 Å (120° apart) and 1 Sr at 2.47 Å. O3, O4 and O6 have 2 Ga at 1.84 to 1.87 Å (111 to 116° apart) and 2 Sr at 2.49 to 2.76 Å. The shortest Ga–Ga distance is 3.06 Å, Sr–Ga 3.24 Å and Sr–Sr 3.90 Å.", "Formation energy: −2.290 eV per atom, from fcc Sr (space group Fm-3m), α-Ga (space group Cmce) and O₂ molecules.", "Magnetism: no moments survive from a start with parallel spins.", "Band gap (PBEsol): 3.16 eV, direct, at Γ."]}, "run_times": {"this_calculation": ["The learned potential PET-MAD, first guess at the structure, which DFT may not use (56 atoms): 24 s on 4 vCPUs (Intel Xeon).", "PBEsol single point, 2 runs (56 atoms): 15 s (12 k-points, spin-polarised) and 18 s (54 k-points) on 16 vCPUs (AMD EPYC).", "PBEsol relaxation (56 atoms, 12 k-points, 5 steps): 15 s on 16 vCPUs (AMD EPYC).", "PBEsol single point with band energies, 2 runs (56 atoms, 12 k-points): 9 s (bands at 5 k-points) and 31 s (bands at 59 k-points) on 16 vCPUs (AMD EPYC).", "Together these used 25 vCPU-minutes."]}}